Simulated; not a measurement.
{"formula": "Cs2C2O4", "space_group": "P2_1/c", "property": "point defect", "of": {"defect": "interstitial H"}, "method": {"name": "DD-RSH-CAM supercell at one k-point, with the atoms held where r²SCAN left them after a search in PBEsol, and corrected for its size", "program": "VASP 6.6.1, with our DFT code for the band gap and the permittivities, and pydefect 0.10.1 for the correction", "known_error": "Hydrogen's levels were 0.13 eV from measured ones on average in eight semiconductors, though in wide gaps it came out deep where a shallow state is also seen."}, "notes": ["Charges from +1 to −1 were calculated, in a supercell of 64 atoms whose images lie 10.2 Å apart. There, at one mean-value k-point, away from Γ, VASP relaxed twelve defect structures with PBEsol, and then, with r²SCAN, the best at each charge that the defect held. A relaxation stops, often at its first step in the second functional, once it is predicted to gain under 4 meV more in the first or 8 meV in the second, and that gain is counted. One that runs out of steps may have up to 50 meV left. The size correction (after Kumagai and Oba) uses a static permittivity of 5.9 to 7.0 by axis.", "Only its likeliest places were calculated, so a lower one may have been missed. Only the nearest neighbours are listed, so longer bonds may be left out.", "In our tests on nine oxides of Zn, Cd or main-group metals, DD-RSH-CAM's gap was always wider than the measured one, by 0.7 eV on average. So this gap may be too wide, and levels may lie nearer one edge or both than is given.", "The remaining notes are on the crystal's structure and ground state.", "The gap in r²SCAN is typically 20 to 30% too narrow, by our tests."], "caution": "Some of these results are doubtful; see the notes after them.", "structure": {"cell": {"a": 6.587, "b": 10.968, "c": 8.641, "beta": 97.28}, "sites": [["Cs", "4e", 0.2144, 0.2018, 0.0177], ["Cs", "4e", 0.2693, 0.5894, 0.1663], ["C", "4e", 0.1894, 0.5563, 0.7754], ["C", "4e", 0.3343, 0.6085, 0.6671], ["O", "4e", 0.046, 0.625, 0.8052], ["O", "4e", 0.2262, 0.0494, 0.3297], ["O", "4e", 0.2768, 0.6072, 0.5227], ["O", "4e", 0.5002, 0.152, 0.7657]], "relaxed_in": "r²SCAN", "starting_structure": "a measured one from the Crystallography Open Database"}, "values": {"host_band_gap_eV": 8.92, "stable_charges": [1, -1], "transition_levels": [{"charges": "+1/-1", "above_valence_band_eV": 5.15, "below_conduction_band_eV": 3.77}]}, "ground_state": {"method": "r²SCAN", "program": "our DFT code", "energy_above_hull_meV_per_atom": 19, "magnetic_order": "none"}, "notes_on_the_results": {"notes": ["VASP then ran DD-RSH-CAM on three of the defect's structures and on the perfect cell, with the atoms held. Those are the states that were stable in r²SCAN or might become so, and the hybrid hasn't tested any other charge. The valence-band top is the perfect cell's highest level, moved by r²SCAN's step from its k-point to the true top, and the gap of 8.9 eV is DD-RSH-CAM's by our DFT code. DD-RSH-CAM's share of exact exchange falls from 100% at short range to 41% at long range, which is the inverse of the crystal's electronic permittivity, and is half way between at 0.4 Å.", "As the Fermi level rises through the gap, the defect's charge goes from +1 to −1. (+1/−1) lies 5.15 eV above the valence-band top and 3.77 eV below the conduction-band bottom. It takes more than one electron at once (negative U), and there the charge 0 lies 0.44 eV higher.", "Counting from the valence-band top, the study from r²SCAN's energies, in HSE06's gap of 5.9 eV, has (+1/−1) at 3.07 eV. That puts (+1/−1) 2.84 eV below HSE06's conduction-band bottom.", "At a charge of +1, it has 1 O at 1.08 Å, and 2 O atoms have moved 0.7 to 0.9 Å towards it. At a charge of −1, it has 1 C at 1.16 Å.", "At a charge of −1, DD-RSH-CAM leaves a force of 1.2 eV/Å, net of any in the perfect cell, on an atom, so that state might gain up to some tenths of an eV by relaxing.", "The remaining notes are on the crystal's structure and ground state.", "Only estimates put some other structures of this formula higher, so one may still be lower. They rest partly on a stored DFT result in our DFT code's r²SCAN+rVV10, shifted by a fit to the scale of our DFT code's r²SCAN, and partly on a structure that a learned potential relaxed, and DFT didn't."]}, "run_times": {"this_property": ["Our DFT code, r²SCAN DFPT permittivity and Born charges with their ground state (32 atoms, 20 k-points, further k-points of its own for the field's response): 27 s on 16 vCPUs (AMD EPYC).", "Our DFT code, RPA@r²SCAN dielectric matrix at one q-point with its ground state (32 atoms, 2 k-points, 2,584 empty bands, 100 eV screening cutoff): 2.5 min on 16 vCPUs (AMD EPYC).", "Our DFT code, DD-RSH-CAM single point (32 atoms, 12 k-points): 2.8 min on 16 vCPUs (AMD EPYC).", "Our DFT code, DD-RSH-CAM's screened stand-in single point with band energies (32 atoms, 12 k-points, bands at 2 k-points): 5.5 min on 16 vCPUs (AMD EPYC).", "Our DFT code, r²SCAN single point (32 atoms, 20 k-points): 27 s on 4 vCPUs (AMD EPYC).", "Our DFT code, HSE06 single point with band energies (32 atoms, 12 k-points, bands at 2 k-points): 3.5 min on 16 vCPUs (AMD EPYC).", "Our DFT code, r²SCAN single point with band energies (32 atoms, 45 k-points, bands at 4 k-points): 11 s on 16 vCPUs (AMD EPYC).", "Our DFT code, r²SCAN DFPT Γ-point phonons, permittivity and Born charges with their ground state (32 atoms, 20 k-points, further k-points of its own for the field's response): 81 s on 16 vCPUs (AMD EPYC).", "pydefect, finite-size charge corrections, 14 runs: 2 to 3 s each on 4 vCPUs (AMD EPYC), summing to 31 s.", "Its runs, timed or not, include those on the perfect crystal, and the semilocal search for the defect's structures."]}}